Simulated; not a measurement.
{"property": "binding of a point defect to a dislocation", "host": "Si", "host_structure": "diamond-cubic", "dislocation": "Frank partial of vacancy type", "burgers_vector": "1/3⟨111⟩, 3.14 Å long", "line": "⟨110⟩", "fault_plane": "{111}", "form": "5/7 ring, with every atom fourfold (rings as seen along the line), which in r²SCAN lies 0.07 eV/Å above the lowest form found", "defect": "Ag in place of Si", "series": ["Substitutes for Si, and its vacancy, at the Frank partial of vacancy type in Si, by defect", "Ag in place of Si at the dislocations of Si, by dislocation", "Substitutional Ag at the Frank partial of vacancy type in diamond-cubic elements, by host"], "definition": "The defect's energy in the perfect crystal less that at its best place found at the core, each over the same cell without it, so that a positive value means attraction. The defect is defined by the atoms added and removed, and may take any shape. The main value has the Fermi level at the middle of each method's own gap, and on each side the charge that HSE06 makes stable there, among those found. The cores' own bands keep their filling.", "cell": "A periodic cell of 616 atoms, 15.4 Å long along the line, has two straight dislocations of opposite sign, joined by a ribbon of intrinsic stacking fault. Each lies 16 Å from the nearest other, and the cell was strained to cancel its mean stress, except along the line. One dislocation takes the defect.", "method": "Plane-wave PAW DFT in our DFT code, at 0 K, with no vibrations or spin–orbit coupling. Every run has a cutoff of 330 eV (the middle of its fade, and below the program's default for many elements) and Gaussian smearing of 0.01 eV. r²SCAN relaxed the structures, at its own lattice. The values in HSE06 and a dielectric-dependent r²SCAN hybrid (8.5% exact exchange, which is 1/ε∞ in r²SCAN) are single points on those. Each supercell's energy follows our DFT code's search for lower electronic states, magnetic ones included. The reference is a perfect supercell of 576 atoms with the same length along the line. Forces are under 0.02 eV/Å, at the k-point (¼, ¼, ¼). Charged cells have Kumagai and Oba's correction, with r²SCAN's static permittivity (a mean of 11.7), and the two cells are aligned by the potential at the atoms farthest from the cores. A charge counts only where our own test finds its carriers bound to the defect, and not spread through the cell or along a core. A carrier that only a hybrid's own relaxation would trap is missed.", "search": "At the core the learned potential PET-MAD made 65 relaxations, from unlike sites and from random leaps. At each charge of the main search another learned potential relaxed 45 starts. DFT relaxed 15 structures: the lowest of those and some sites picked for their strain or bonding, and at other charges its own lowest and some with a bond opened. The perfect crystal was searched likewise, with 11 in DFT.", "known_errors": "This kind of calculation missed its small check against measurements. In Si, r²SCAN binds neutral O 44% and neutral B 90% more strongly than measured, and neutral Au 53% more weakly, though measurements average over sites. A weaker check of sites, mostly against images of nitride alloys, passed with 9 of 10: in eight cases in GaN, AlN and diamond (four from one experiment) r²SCAN puts the solute on the observed side of the core, as its size alone would, and in GaN it picks the dislocation that gathers more Al, but not the one that gathers more Mg. Binding energies in other hosts, and the charge levels, are unchecked. In 15 repeats, a cell with 1.8 times the atoms changed r²SCAN's binding by 0.025 eV (3%) on average, and by up to 0.08 eV (20%) for a charged dopant in GaAs. In 5, a longer line changed it by 0.016 eV (1%) on average. In 29 random cases, two searches from different seeds, one twice as wide and neither with exchanges of atoms, gave main values within 0.05 eV in 25. For a vacancy and an interstitial in SiC they differed by 0.6 and 0.7 eV (19 and 66%). In 6 cases the energy at some charge differed by over 0.1 eV, so the other charges and the levels are less sure. On 67 bindings in 14 semiconductors, r²SCAN in VASP differed by 0.024 eV (2%) on average, and at most by 0.18 eV (43%), for Cu in InP. That leaves out five in which VASP ended in another spin state, and those in which it gave no value. In 58 tests of r²SCAN, PBEsol and RPBE on small cells, these settings gave forces within 0.5% of those at 600 eV with the default cores.", "charge": {"at_the_core": -1, "in_the_perfect_crystal": 0}, "binding_energy_eV": {"r²SCAN": 2.47, "HSE06": 2.62, "dielectric-dependent r²SCAN hybrid": 2.53}, "agreement": "All find attraction. They span 0.15 eV, or 6% of their mean size.", "by_charge": {"+3": {"r²SCAN at the core": "leaves holes in a band", "r²SCAN in the perfect crystal": "4 Si at 2.48–2.49 Å, 0.0 μB, and metastable, as freeing carriers to a band gains 0.32 eV"}, "+2": {"r²SCAN at the core": "not calculated", "r²SCAN in the perfect crystal": "4 Si at 2.47–2.49 Å, 1.0 μB, and metastable, as freeing carriers to a band gains 0.10 eV"}, "+1": {"r²SCAN at the core": "5 Si at 2.51–2.64 Å, 0.0 μB, but not stable while the clean core is neutral, so the core itself may hold these carriers", "r²SCAN in the perfect crystal": "4 Si at 2.45–2.46 Å, 0.0 μB"}, "0": {"r²SCAN at the core": "4 Si at 2.48–2.56 Å, 1.0 μB", "r²SCAN in the perfect crystal": "4 Si at 2.46 Å, 3.0 μB", "binding_eV": {"r²SCAN": 2.33, "HSE06": 2.44}}, "−1": {"r²SCAN at the core": "4 Si at 2.47–2.55 Å, 0.0 μB", "r²SCAN in the perfect crystal": "4 Si at 2.42 Å, 0.0 μB", "binding_eV": {"r²SCAN": 2.63, "HSE06": 2.83}}, "−2": {"r²SCAN at the core": "not calculated", "r²SCAN in the perfect crystal": "4 Si at 2.40–2.41 Å, 1.0 μB, and metastable, as freeing carriers to a band gains 0.13 eV"}}, "charge_levels": {"about": "Transitions between the charges that count, in eV above the perfect crystal's valence edge, so with no shallow, hydrogen-like ones. HSE06 has only the charges that r²SCAN makes stable, or nearly so, in or near its gap, at the core or in the crystal. The core's are given only within the window in which the clean core stays neutral, as judged by the clean array's bands and by opening a bond to trap two carriers.", "r²SCAN": {"crystal's_gap": 0.77, "in_the_perfect_crystal": {"+1/0": 0.08, "0/−1": 0.55}, "window": [0.15, 0.54], "at_the_core": {"0/−1": 0.25}, "binding_eV_with_the_Fermi_level_at_the_window's_ends": [2.33, 2.62]}, "HSE06": {"crystal's_gap": 1.15, "in_the_perfect_crystal": {"+1/0": 0.16, "0/−1": 0.78, "−1/−2": 1.13}, "window": [0.17, 0.92], "at_the_core": {"0/−1": 0.39}, "binding_eV_with_the_Fermi_level_at_the_window's_ends": [2.44, 2.83]}}, "by_place": {"about": "r²SCAN's binding at each unlike place that it relaxed, with the charge −1 there and in the perfect crystal.", "columns": ["x from the core's middle (Å)", "y", "the clean site's volume (% over the crystal's)", "nearest atoms", "binding (eV)"], "rows": [[1.8, -1.0, 5.8, "4 Si at 2.47–2.55 Å", 2.63], [-0.1, -0.1, -3.4, "5 Si at 2.41–2.77 Å", 2.04], [-0.1, 0.7, -5.0, "5 Si at 2.51–2.65 Å", 1.89], [2.6, 2.5, 9.8, "4 Si at 2.48–2.54 Å", 1.22], [-2.3, 1.2, -10.0, "6 Si at 2.46–2.61 Å", 0.82], [-7.4, 10.7, 0.2, "4 Si at 2.41–2.42 Å", 0.1, "between the dislocations"]]}, "structures_in_r²SCAN": {"about": "Of the main states. Atoms are given in Å from the guest, with z along the line, and at the core y normal to {111}. The crystal's nearest neighbours are 2.36 Å apart. A Löwdin charge depends on its basis, and suits only a comparison of the two places.", "clean_core": {"period_ang": 3.85, "in_7.70_ang_of_line": {"rings_of_3_4_5_or_7_atoms": {"5": 4, "7": 6}, "atoms_without_their_four_usual_neighbours": {}}, "shortest_and_longest_bonds_ang": {"Si–Si": [2.26, 2.56]}, "least_and_greatest_bond_angle_deg": [85, 134]}, "at_the_core": {"ang_from_the_core's_middle": 2.1, "side": "away from the extra half-plane (stretched)", "clean_site's_Voronoi_volume_percent_over_the_crystal's": 5.8, "clean_site's_neighbours": {"Si": 4}, "electron's_potential_energy_at_the_clean_site_over_the_far_atoms'_eV": -0.27, "nearest_atoms": "4 Si at 2.47–2.55 Å", "ang_off_its_site": 0.27, "host_atoms_that_moved_over_0.3_bonds": 0, "Lowdin_charge_e": 0.65, "moment_added_to_the_cell_muB": 0.0, "charge_correction_eV": 0.06, "atoms": ["Ag 0.00 0.00 0.00", "Si -0.27 -2.46 0.14", "Si 1.13 1.24 1.82", "Si 0.60 1.28 -2.12", "Si -1.87 0.98 -1.42", "Si -2.46 2.10 0.58", "Si -2.00 0.88 2.63", "Si 2.92 0.35 -1.87", "Si 0.03 0.12 3.59", "Si 0.90 -3.14 -1.80", "Si 3.28 0.37 1.98", "Si 0.96 -3.18 1.99", "Si -3.53 -0.78 -1.57", "Si 3.06 -2.10 -1.83", "Si -0.09 0.14 -4.15"]}, "in_the_perfect_crystal": {"nearest_atoms": "4 Si at 2.46 Å", "ang_off_its_site": 0.0, "host_atoms_that_moved_over_0.3_bonds": 0, "Lowdin_charge_e": 0.69, "moment_added_to_the_cell_muB": 3.0, "guest's_Hirshfeld_moment_muB": 0.48, "relaxation_volume_from_the_cell's_pressure_ang3": 4.9, "atoms": ["Ag 0.00 0.00 0.00", "Si 1.16 -0.83 2.00", "Si 1.16 -0.83 -2.01", "Si 0.00 2.46 0.00", "Si -2.32 -0.82 0.00", "Si 0.00 0.00 3.86", "Si 0.00 0.00 -3.86", "Si -1.12 3.16 1.93", "Si -3.35 0.00 1.93", "Si 2.23 3.15 0.00", "Si -1.12 3.16 -1.94", "Si 3.35 0.00 1.93", "Si -3.35 0.00 -1.94", "Si 3.35 0.00 -1.93", "Si -2.23 -3.16 0.00", "Si 1.12 -3.16 1.93", "Si 1.12 -3.16 -1.93"]}}, "run_times": ["r²SCAN relaxation of the host alone in the dipole's cell, with a search for lower electronic states, in our DFT code (616 atoms): 462 s on 32 vCPUs (AMD EPYC).", "a search of a defect's sites and shapes, with the learned potential PET-MAD, 2 runs (576 to 616 atoms): 321 to 384 s each on 16 vCPUs (Intel Xeon).", "r²SCAN relaxation of the defect in the dipole's cell, with a search for lower electronic states, in our DFT code, 15 runs (616 atoms): 39 to 163 s each on one H100.", "relaxations with a learned potential, and not DFT, 10 runs (576 to 616 atoms): 3 to 11 s each on one shared H100.", "r²SCAN relaxation of the host after the guest has left, in the dipole's cell, with a search for lower electronic states, in our DFT code, 3 runs (616 atoms): 28 to 42 s each on one H100.", "HSE06 single point of the defect in the dipole's cell, with a search for lower electronic states, in our DFT code, 3 runs (616 atoms): 59 to 66 s each on one H100.", "HSE06 single point of the host alone in the dipole's cell, with a search for lower electronic states, in our DFT code (616 atoms): 51 s on one H200.", "r²SCAN relaxation of carriers that the clean core traps, in the dipole's cell, with a search for lower electronic states, in our DFT code, 2 runs (616 atoms): 401 to 707 s each on 32 vCPUs (AMD EPYC).", "dielectric-dependent r²SCAN hybrid single point of the defect in the dipole's cell, with a search for lower electronic states, in our DFT code (616 atoms): 75 s on one H100.", "dielectric-dependent r²SCAN hybrid single point of the host alone in the dipole's cell, with a search for lower electronic states, in our DFT code (616 atoms): 67 s on one H200.", "r²SCAN relaxation of the host alone in the perfect supercell, with a search for lower electronic states, in our DFT code (576 atoms): 321 s on 32 vCPUs (AMD EPYC).", "r²SCAN relaxation of the defect in the perfect supercell, with a search for lower electronic states, in our DFT code, 11 runs (576 atoms): 48 to 95 s each on one H100.", "HSE06 single point of the defect in the perfect supercell, with a search for lower electronic states, in our DFT code, 6 runs (576 atoms): 55 to 414 s each on one H100.", "HSE06 single point of the host alone in the perfect supercell, with a search for lower electronic states, in our DFT code (576 atoms): 47 s on one H100.", "dielectric-dependent r²SCAN hybrid single point of the defect in the perfect supercell, with a search for lower electronic states, in our DFT code (576 atoms): 101 s on one H100.", "dielectric-dependent r²SCAN hybrid single point of the host alone in the perfect supercell, with a search for lower electronic states, in our DFT code (576 atoms): 56 s on one H200."]}